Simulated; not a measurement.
{"formula": "InAlP2", "space_group": "I-42d", "property": "point defect", "of": {"defect": "Mg on In's site"}, "method": {"name": "DD-RSH-CAM supercell at one k-point, with the atoms held where r²SCAN left them after a search in PBEsol, and corrected for its size", "program": "VASP 6.6.1, with our DFT code for the band gap and the permittivities, and pydefect 0.10.1 for the correction", "known_error": "Four deep acceptors' levels were 0.4 to 1.2 eV deeper than measured."}, "notes": ["Charges from +1 to −1 were calculated, in a supercell of 48 atoms whose images lie 10.6 Å apart. There, at one mean-value k-point, away from Γ, VASP relaxed eight defect structures with PBEsol, and then, with r²SCAN, the best at each charge that the defect held. A relaxation stops, often at its first step in the second functional, once it is predicted to gain under 4 meV more in the first or 8 meV in the second, and that gain is counted. One that runs out of steps may have up to 50 meV left. The size correction (after Kumagai and Oba) uses a static permittivity of 10.9 to 11.1 by axis.", "Only the nearest neighbours are listed, so longer bonds may be left out.", "A shallow level's depth isn't the hybrid's own, since the model takes its mass and permittivity from the study in r²SCAN.", "The remaining notes are on the crystal's structure and ground state.", "The gap in r²SCAN is typically 20 to 30% too narrow, by our tests."], "caution": "Some of these results are doubtful; see the notes after them.", "values": {"host_band_gap_eV": 2.47, "stable_charges": [0, -1], "transition_levels": [{"charges": "0/-1", "above_valence_band_eV": 0.05, "below_conduction_band_eV": 2.42, "kind": "shallow acceptor"}]}, "structure": {"cell": {"a": 5.691, "c": 11.327}, "sites": [["In", "4a", 0, 0, 0], ["Al", "4b", 0, 0, 0.5], ["P", "8d", 0.2773, 0.25, 0.125]], "relaxed_in": "r²SCAN", "starting_structure": "a calculated one from the Alexandria database"}, "ground_state": {"method": "r²SCAN", "program": "our DFT code", "energy_above_hull_meV_per_atom": 0, "magnetic_order": "none"}, "notes_on_the_results": {"notes": ["VASP then ran DD-RSH-CAM on two of the defect's structures and on the perfect cell, with the atoms held. Those are the states that were stable in r²SCAN or might become so, and the hybrid hasn't tested any other charge. The valence-band top is the perfect cell's highest level, moved by r²SCAN's step from its k-point to the true top, and the gap of 2.5 eV is DD-RSH-CAM's by our DFT code. DD-RSH-CAM's share of exact exchange falls from 100% at short range to 12% at long range, which is the inverse of the crystal's electronic permittivity, and is half way between at 0.4 Å.", "As the Fermi level rises through the gap, the defect's charge goes from 0 to −1. (0/−1) is shallow: no deeper state of its hole was found, and a hydrogen-like model with a calculated band mass of 0.48 free-electron masses binds it by roughly 0.053 eV. No positive state was found to be stable in the gap.", "Counting from the valence-band top, the study from r²SCAN's energies, in HSE06's gap of 2.4 eV, has (0/−1) shallow, about 0.053 eV from the valence-band top by a hydrogen-like model.", "At a charge of −1, it has 4 P at 2.53 Å, where In had 4 P at 2.55 Å.", "In DD-RSH-CAM some of the charge is in a band at a charge of 0, so that state is left out.", "These further numbers aren't settled. A state at a charge of 0 isn't counted, since some of the charge is in a band. If it is counted, then by DD-RSH-CAM's own states, at 0 and −1, (0/−1) lies 0.29 eV above the valence-band top. The energy of so spread a hole depends on the cell. At its one k-point, the perfect crystal's highest filled level lies 0.15 eV below the valence-band top, and the hole gains up to 0.21 eV by exchange with itself."]}, "run_times": {"this_property": ["Our DFT code, r²SCAN DFPT permittivity and Born charges with their ground state (8 atoms, 75 k-points, 7×7×7 k-mesh for the density and further k-points of its own for the field's response): 58 s on 4 vCPUs (AMD EPYC).", "Our DFT code, RPA@r²SCAN dielectric matrix at one q-point with its ground state (8 atoms, 4 k-points, 765 empty bands, 150 eV screening cutoff): 10 s on 16 vCPUs (AMD EPYC).", "Our DFT code, DD-RSH-CAM single point (8 atoms, 75 k-points): 18 s on 16 vCPUs (AMD EPYC).", "Our DFT code, DD-RSH-CAM's screened stand-in single point with band energies (8 atoms, 75 k-points, bands at 3 k-points): 39 s on 16 vCPUs (AMD EPYC).", "Our DFT code, r²SCAN single point (8 atoms, 75 k-points): 5 s on 4 vCPUs (AMD EPYC).", "Our DFT code, HSE06 single point with band energies (8 atoms, 75 k-points, bands at 3 k-points): 38 s on 16 vCPUs (AMD EPYC).", "Our DFT code, r²SCAN single point with band energies (8 atoms, 5×5×5 k-mesh, bands at 4 k-points): 6 s on 4 vCPUs (AMD EPYC).", "Our DFT code, r²SCAN DFPT Γ-point phonons, permittivity and Born charges with their ground state (8 atoms, 75 k-points, 7×7×7 k-mesh for the density and further k-points of its own for the field's response): 26 s on 16 vCPUs (AMD EPYC).", "pydefect, finite-size charge corrections, 8 runs: 1 to 2 s each on 4 vCPUs, summing to 15 s.", "Its runs, timed or not, include those on the perfect crystal, and the semilocal search for the defect's structures."]}}